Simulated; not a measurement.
{"formula": "CaSnO3", "space_group": "P2_1/c", "property": "elastic stiffness", "method": {"name": "r²SCAN, from the stresses under strains of about 1% with the atoms relaxed, at 0 K", "program": "dft", "known_error": "In our tests of r²SCAN on semiconductors and insulators without moments, the bulk modulus was typically 6% from the measured one (167 crystals), and the shear modulus 4%, mostly too high (57)."}, "notes": ["The constants are the independent ones, in Voigt's notation, with x along a and y in the plane of a and b.", "The first three moduli are a polycrystal's, as Hill's means of Reuss's and Voigt's bounds, and they give the sound speeds and the Debye temperature. The hydrostatic bulk modulus is a single crystal's, in the limit of zero pressure. The minimum conductivity is Cahill's estimate of what vibrations alone would carry in the same solid fully disordered, at high temperature, and isn't the crystal's.", "An elastically stable crystal can still have unstable vibrations.", "The values leave out spin–orbit coupling.", "The remaining notes are on the crystal's structure and ground state.", "The gap in r²SCAN is typically 20 to 30% too narrow, by our tests."], "caution": "Some of these results are doubtful; see the notes after them.", "values": {"bulk_modulus_GPa": 129, "shear_modulus_GPa": 50.9, "young_modulus_GPa": 135, "poisson_ratio": 0.33, "elastically_stable": true, "elastic_constants_GPa": {"C11": 198, "C12": 97.0, "C13": 103, "C22": 191, "C23": 80.1, "C33": 244, "C44": 38.9, "C55": 77.1, "C66": 62.5, "C15": -9.9, "C25": -33.1, "C35": -13.3, "C46": -30.4}, "density_g_per_cm3": 5.33, "hydrostatic_bulk_modulus_GPa": 126, "bulk_modulus_bounds_GPa": [126, 132], "shear_modulus_bounds_GPa": [42.5, 59.3], "universal_anisotropy_index": 2.0, "bulk_over_shear_modulus": 2.54, "young_moduli_along_x_y_z_GPa": [130, 130, 185], "linear_compressibilities_along_x_y_z_per_TPa": [2.35, 3.54, 2.07], "longitudinal_sound_speed_km_per_s": 6.08, "transverse_sound_speed_km_per_s": 3.09, "mean_sound_speed_km_per_s": 3.46, "debye_temperature_K": 440, "minimum_lattice_thermal_conductivity_W_per_m_K": 1.2}, "measured": ["Measured on CaSnO3 (Pnma): bulk modulus 163 GPa (high-pressure diffraction).", "Measured on CaSnO3 (Pnma): bulk modulus 167.2 GPa (powder, ultrasonic interferometry).", "Measured on CaSnO3 (Pnma): bulk modulus 163 GPa.", "Measured on CaSnO3 (perovskite type, Pnma): density 5.572 g/cm³ (X-ray cell volume).", "Measured on CaSnO3 (orthorhombic, Pnma): longitudinal speed of sound 6.97 km/s (polycrystal).", "Measured on CaSnO3 (Pnma): shear modulus 89.3 GPa (powder, ultrasonic interferometry).", "Measured on CaSnO3 (Pnma): shear modulus 88 GPa (powder, ultrasonic interferometry).", "Measured on CaSnO3 (orthorhombic, Pnma): transverse speed of sound 4.02 km/s (polycrystal).", "Measured on CaSnO3 (perovskite structure, Pnma): transverse speed of sound 3.87 km/s (polycrystal)."], "structure": {"cell": {"a": 6.433, "b": 5.499, "c": 7.324, "beta": 95.78}, "sites": [["Ca", "4e", 0.1122, 0.2317, 0.1638], ["Sn", "4e", 0.406, 0.7376, 0.0757], ["O", "4e", 0.1118, 0.68, 0.6114], ["O", "4e", 0.3054, 0.0868, 0.4498], ["O", "4e", 0.4322, 0.5606, 0.3319]], "relaxed_in": "r²SCAN", "starting_structure": "a calculated one from the Alexandria database"}, "ground_state": {"method": "r²SCAN", "program": "dft", "energy_above_hull_meV_per_atom": 52, "magnetic_order": "none"}, "notes_on_the_results": {"notes": ["The crystal is so anisotropic that its polycrystal's shear modulus, and what follows from that, is only a rough guide.", "The remaining notes are on the crystal's structure and ground state.", "The crystal lies 52 meV per atom above another structure of this formula, a measured one (COD 9015404) in space group Pnma."]}, "run_times": {"this_property": ["r²SCAN relaxation in a fixed cell for the elastic constants, 9 runs (20 atoms, 72 k-points): from 10 s (2 steps) to 22 s (5 steps) on 16 vCPUs (AMD EPYC), summing to 2.5 min."]}}